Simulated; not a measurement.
{"formula": "ZrGeO4", "space_group": "I4_1/amd", "property": "spin–orbit splittings at the band edges", "method": {"name": "r²SCAN with spin–orbit coupling", "program": "dft", "known_error": "In our tests on 11 semiconductors with no atom heavier than tellurium, r²SCAN's split-off energies were typically 5% under the measured ones (in Carrier and Wei, arXiv:cond-mat/0403409), while its gaps are usually too narrow, and its spin splittings have had only one test against measurement (Sakano et al., arXiv:1205.3005)."}, "notes": ["The bands, and so the gap, were made self-consistent with spin–orbit coupling, with no atom moved.", "The crystal has an inversion, which with time reversal keeps every level twofold, so no band's spins are split.", "The remaining notes are on the crystal's structure and ground state.", "The gap in r²SCAN is typically 20 to 30% too narrow, by our tests."], "caution": "The crystal's structure or ground state is in some doubt; see the notes after the results.", "values": {"r²SCAN_gap_without_the_coupling_eV": 5.12, "r²SCAN_gap_with_the_coupling_eV": 5.12, "valence_top_at": "Γ", "conduction_bottom_at": "Γ", "valence_spin_splitting_meV": 0, "valence_spin_splitting_coefficient_α_eV_Å": 0, "conduction_spin_splitting_meV": 0, "conduction_spin_splitting_coefficient_α_eV_Å": 0}, "structure": {"origin_choice": 2, "cell": {"a": 6.712, "c": 6.276}, "sites": [["Zr", "4a", 0, 0.75, 0.125], ["Ge", "4b", 0, 0.25, 0.375], ["O", "16h", 0, 0.0626, 0.1828]], "relaxed_in": "r²SCAN", "starting_structure": "a calculated one from the Open Quantum Materials Database"}, "ground_state": {"method": "r²SCAN", "program": "dft", "energy_above_hull_meV_per_atom": 20, "magnetic_order": "none"}, "notes_on_the_results": {"notes": ["Without the coupling, neither edge is a threefold level that lies clear of the other bands, so no split-off energy is given.", "The remaining notes are on the crystal's structure and ground state.", "The crystal lies 20 meV per atom above another structure of this formula, a measured one (COD 1542115) in space group I4_1/a."]}, "run_times": {"this_property": ["r²SCAN+SOC single point with band energies (12 atoms, 4×4×4 k-mesh, with a search for the band edges over many further k-points): 6 s on 16 vCPUs (AMD EPYC)."]}}